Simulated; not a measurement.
{"formula": "BaCaMgF6", "space_group": "P-31c", "property": "band gap under pressure", "method": {"name": "r²SCAN, from cells of slightly less and more volume with the shape and atoms relaxed, at 0 K", "program": "dft", "known_error": "In our tests of r²SCAN on nine mostly stiff crystals without moments, the gap's dE/d ln V was on average 1.0 eV from the measured one and its dE/dP 7 meV per GPa, though a soft crystal's error per GPa can be many times that."}, "notes": ["The remaining notes are on the crystal's structure and ground state.", "The gap of a halide in r²SCAN is typically 25 to 35% too narrow, by our tests."], "values": {"gap_slope_with_pressure_meV_per_GPa": 66.3, "gap_slope_with_log_volume_eV": -3.73, "least_direct_gap_slope_with_log_volume_eV": -3.73, "hydrostatic_bulk_modulus_GPa": 56.2}, "structure": {"cell": {"a": 5.649, "c": 10.852}, "sites": [["Ba", "2b", 0, 0, 0], ["Ca", "2c", "1/3", "2/3", 0.25], ["Mg", "2d", "2/3", "1/3", 0.25], ["F", "12i", 0.0322, 0.3843, 0.6464]], "relaxed_in": "r²SCAN", "starting_structure": "a calculated one from the Alexandria database"}, "ground_state": {"method": "r²SCAN", "program": "dft", "energy_above_hull_meV_per_atom": 76, "band_gap_eV": 7.53, "magnetic_order": "none"}, "notes_on_the_results": {"notes": ["With 2% less and more volume (steps of 0.02 in ln V), and the shape and atoms relaxed, the pressure changes by +1.17 and −1.08 GPa, which is a bulk modulus of 56.2 GPa. Each 1% of volume changes a by 0.19% and c by 0.62%.", "The r²SCAN gap changes by +72 meV when squeezed and by −77 meV when stretched, so dE/d ln V is −3.73 eV and dE/dP is 66.3 meV per GPa.", "The gap stays direct, so the least direct gap has nearly the same slope."]}, "run_times": {"this_property": ["r²SCAN relaxation in a fixed cell, 5 runs (18 atoms, 196 k-points): from 7 s (2 steps) to 15 s (4 steps) on 16 vCPUs (AMD EPYC), summing to 57 s.", "r²SCAN single point with band energies, 3 runs (18 atoms, 48 k-points, bands at 30 k-points): 15 to 18 s each on 4 vCPUs (AMD EPYC), summing to 50 s.", "Together these used 19 vCPU-minutes."]}}